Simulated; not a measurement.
{"material": "amorphous SmYO₃ on 4H-SiC", "family": "amorphous insulators on GaN and silicon carbide", "design": {"channel": "4H-SiC", "host": "Y", "guest": "Sm", "share": 0.5, "nitrogen": 0}, "what": "one cell of amorphous SmYO₃", "formula": "Sm19Y19O57", "method": "Quenched from the melt with the learned potential PET-MAD, which also gave the vibrations, and relaxed with its cell in r²SCAN (our DFT code). The gap with vibrations is from one snapshot, so its difference from the gap at rest is noisy. A gap is at Γ. It passes over one filled level for every 20 anions, and up to as many empty ones that are spread over fewer than ten atoms. The optical permittivity is from r²SCAN in VASP.", "check_against_measurements": {"summary": "Barriers for holes were compared with 18 photoemission values from three groups, mostly of simple oxides on GaN. A change of insulator within one group's values was 0.63 eV off, against 1.03 eV for predicting no change, but among the metal oxides alone it was hardly better than predicting no change. Barriers for electrons failed the same check (1.6 eV off, no better than no change), and oxynitrides, the interface's own dipole and the other properties are unchecked.", "properties": {"barrier for holes": {"bar": "missed, with an error in a change of 0.63 eV, where 0.5 was allowed and predicting no change gives 1.03", "least_change_taken_as_resolved": "0.65 eV"}}, "failed": {"barrier for electrons": "an error in a change of 1.63 eV, against a bar of 0.50 and 1.60 for predicting no change"}}, "known_limit": "Against 12 measured cases on GaN and SiC, ten of this method's conduction edges were within about 0.8 eV, as often high as low. MgO's was about 3 eV too low, and that of an oxide of Al and Ti 1.5 eV too high. So a change in the barrier for electrons between insulators was no better than predicting none. Where our DFT code holds a lanthanide's 4f shell in the core, it uses pslibrary's PAW files with an added f projector. That projector was set by agreement with VASP, so a repeat in VASP isn't wholly independent.", "caveats": ["The learned potential treated Sm as Y. DFT has Sm with its 4f shell in the core, so the edges leave out any 4f levels.", "By our own rule, a cell is partly crystallised if its cations' strongest Bragg peak is over half a perfect crystal's. Glassy ones have 0.15 to 0.4 of it, and some lie between.", "The hybrid's gaps of these glasses can miss those of real films by about 2 eV either way. Silica's is 9.9 eV against a measured 8.9 (Afanas'ev and Stesmans, 2000), and MgO's barriers on GaN are 2.3 eV for holes and 0.1 for electrons, against a measured 1.2 and 2.8 (Supardan and colleagues, 2019)."], "quench_ps": 13.8, "partly_crystallised": false, "density_g_cm3": 5.903, "optical_permittivity_zz": 3.81, "gap_ev": {"r2scan": 3.824, "hse06": 4.799, "dielectric_dependent_pbe0": 5.644, "dielectric_dependent_pbe0_with_vibrations": 5.224}, "cations": {"Sm": {"anions_around": 6.211, "median_bond_angstrom": 2.35}, "Y": {"anions_around": 6.316, "median_bond_angstrom": 2.282}}, "largest_force_left_ev_angstrom": 0.165, "structure_from_learned_potential": {"lattice_angstrom": [[11.46, 0.0, 0.0], [0.0, 11.46, 0.0], [0.0, 0.0, 11.46]], "sites_fractional": [["O", 0.0105, 0.8354, 0.0205], ["Sm", 0.8892, 0.9271, 0.5333], ["Y", 0.9234, 0.1538, 0.0397], ["O", 0.5486, 0.9497, 0.632], ["Y", 0.1855, 0.1825, 0.8881], ["Y", 0.6532, 0.897, 0.7846], ["O", 0.8705, 0.2973, 0.1606], ["O", 0.4393, 0.2926, 0.2836], ["Sm", 0.1498, 0.925, 0.1253], ["O", 0.3063, 0.9167, 0.5331], ["Sm", 0.6387, 0.1278, 0.9999], ["Y", 0.6121, 0.6684, 0.0559], ["Y", 0.1047, 0.145, 0.3171], ["O", 0.7581, 0.0293, 0.6472], ["O", 0.9787, 0.0669, 0.444], ["Sm", 0.2442, 0.4693, 0.6833], ["O", 0.35, 0.8591, 0.7767], ["Sm", 0.0309, 0.6877, 0.3589], ["Y", 0.9856, 0.3932, 0.8126], ["O", 0.9261, 0.4985, 0.9741], ["O", 0.1765, 0.2954, 0.2201], ["O", 0.4425, 0.5759, 0.0748], ["O", 0.5847, 0.7131, 0.7096], ["O", 0.4571, 0.7541, 0.3939], ["Sm", 0.2898, 0.6479, 0.1694], ["O", 0.7882, 0.2462, 0.9164], ["Y", 0.898, 0.4203, 0.5162], ["Y", 0.0798, 0.1713, 0.6046], ["Sm", 0.3487, 0.1847, 0.1481], ["O", 0.4886, 0.1864, 0.6036], ["O", 0.7519, 0.0541, 0.1478], ["Y", 0.0419, 0.6505, 0.9445], ["O", 0.8633, 0.6065, 0.4612], ["Sm", 0.4225, 0.5588, 0.4495], ["Sm", 0.425, 0.6765, 0.8102], ["O", 0.3548, 0.6404, 0.6226], ["Sm", 0.4544, 0.8011, 0.5759], ["O", 0.5365, 0.7919, 0.9297], ["O", 0.2216, 0.0784, 0.7189], ["Sm", 0.629, 0.0876, 0.5166], ["O", 0.5954, 0.3073, 0.0729], ["O", 0.2516, 0.0464, 0.2538], ["O", 0.3333, 0.8301, 0.1188], ["O", 0.2495, 0.04, 0.005], ["Y", 0.9893, 0.6533, 0.6484], ["Y", 0.1737, 0.8913, 0.6677], ["O", 0.6616, 0.7934, 0.1959], ["O", 0.2047, 0.205, 0.4673], ["O", 0.7065, 0.5276, 0.1765], ["O", 0.777, 0.9964, 0.905], ["O", 0.3727, 0.4953, 0.8214], ["Y", 0.8473, 0.1368, 0.7675], ["O", 0.002, 0.0828, 0.8817], ["Y", 0.9425, 0.8967, 0.8435], ["Sm", 0.4572, 0.4197, 0.97], ["O", 0.076, 0.5008, 0.5453], ["O", 0.0419, 0.7948, 0.5298], ["O", 0.0508, 0.2891, 0.9753], ["O", 0.9196, 0.276, 0.6614], ["O", 0.1724, 0.7934, 0.2761], ["O", 0.9835, 0.2944, 0.4047], ["O", 0.0759, 0.7746, 0.7867], ["O", 0.9978, 0.9984, 0.6735], ["Sm", 0.7386, 0.6291, 0.7938], ["Y", 0.1657, 0.4118, 0.3904], ["O", 0.148, 0.3083, 0.7377], ["Sm", 0.328, 0.8969, 0.3466], ["Sm", 0.411, 0.0545, 0.7105], ["Sm", 0.607, 0.9686, 0.2538], ["O", 0.8879, 0.7566, 0.2612], ["Sm", 0.7627, 0.4094, 0.0296], ["O", 0.3384, 0.2703, 0.9804], ["O", 0.2858, 0.5511, 0.3286], ["O", 0.0436, 0.5156, 0.2857], ["Y", 0.408, 0.9304, 0.9781], ["O", 0.7462, 0.9901, 0.3935], ["O", 0.4975, 0.0493, 0.1105], ["Y", 0.6116, 0.3667, 0.2725], ["O", 0.1577, 0.5715, 0.061], ["O", 0.6348, 0.5213, 0.92], ["O", 0.999, 0.0466, 0.1811], ["Y", 0.8433, 0.153, 0.3187], ["O", 0.6976, 0.2424, 0.3941], ["O", 0.3299, 0.4038, 0.5182], ["Sm", 0.0495, 0.4152, 0.1262], ["O", 0.8334, 0.7889, 0.7132], ["O", 0.7877, 0.7373, 0.9587], ["Sm", 0.838, 0.8574, 0.1138], ["O", 0.5302, 0.0443, 0.8617], ["O", 0.093, 0.5472, 0.7866], ["Y", 0.3878, 0.2271, 0.4538], ["O", 0.8604, 0.5144, 0.7051], ["O", 0.4844, 0.0359, 0.384], ["Y", 0.7316, 0.6458, 0.3256], ["O", 0.599, 0.5137, 0.3935]]}, "structure_after_r2scan": {"lattice_angstrom": [[11.751, 0.296, -0.48], [0.296, 11.535, -0.309], [-0.48, -0.309, 11.362]], "sites_fractional": [["O", 0.0053, 0.8208, 0.0215], ["Sm", 0.8811, 0.9335, 0.5343], ["Y", 0.902, 0.1554, 0.0341], ["O", 0.5433, 0.9452, 0.6012], ["Y", 0.1672, 0.1717, 0.8956], ["Y", 0.6702, 0.9125, 0.759], ["O", 0.7769, 0.2436, 0.1581], ["O", 0.4614, 0.3302, 0.3361], ["Sm", 0.1396, 0.954, 0.0977], ["O", 0.3133, 0.8927, 0.554], ["Sm", 0.6306, 0.1179, 0.01], ["Y", 0.6003, 0.6242, 0.0971], ["Y", 0.0843, 0.1638, 0.3299], ["O", 0.736, 0.048, 0.6436], ["O", 0.9589, 0.0792, 0.4434], ["Sm", 0.2576, 0.4724, 0.6783], ["O", 0.366, 0.8185, 0.7717], ["Sm", 0.0908, 0.7229, 0.3669], ["Y", 0.9954, 0.4171, 0.7999], ["O", 0.9224, 0.5451, 0.9371], ["O", 0.1558, 0.3196, 0.2683], ["O", 0.4676, 0.5377, 0.184], ["O", 0.6091, 0.7324, 0.7162], ["O", 0.4488, 0.7956, 0.3415], ["Sm", 0.3238, 0.6923, 0.1753], ["O", 0.7447, 0.2568, 0.9058], ["Y", 0.846, 0.4041, 0.5174], ["Y", 0.067, 0.1717, 0.6067], ["Sm", 0.3753, 0.1561, 0.1495], ["O", 0.4548, 0.1922, 0.5926], ["O", 0.7296, 0.0032, 0.1509], ["Y", 0.1153, 0.6787, 0.9408], ["O", 0.9373, 0.5601, 0.4629], ["Sm", 0.4005, 0.508, 0.4044], ["Sm", 0.4757, 0.6429, 0.8096], ["O", 0.4176, 0.5909, 0.6015], ["Sm", 0.4701, 0.7722, 0.557], ["O", 0.4682, 0.7282, 0.0064], ["O", 0.2149, 0.0608, 0.7367], ["Sm", 0.6095, 0.113, 0.5], ["O", 0.5181, 0.2696, 0.0838], ["O", 0.2305, 0.0792, 0.2406], ["O", 0.2473, 0.8027, 0.0209], ["O", 0.2783, 0.049, 0.9996], ["Y", 0.0023, 0.658, 0.635], ["Y", 0.1853, 0.8788, 0.68], ["O", 0.6974, 0.7477, 0.1998], ["O", 0.2096, 0.1219, 0.4801], ["O", 0.7281, 0.492, 0.1625], ["O", 0.8012, 0.0357, 0.9019], ["O", 0.3841, 0.4837, 0.8394], ["Y", 0.8264, 0.1601, 0.7595], ["O", 0.0394, 0.0562, 0.9474], ["Y", 0.9411, 0.9041, 0.8498], ["Sm", 0.3891, 0.4225, 0.0199], ["O", 0.1526, 0.5954, 0.5474], ["O", 0.0503, 0.8214, 0.5386], ["O", 0.9941, 0.3063, 0.9738], ["O", 0.9091, 0.2865, 0.6716], ["O", 0.1949, 0.8323, 0.2629], ["O", 0.0121, 0.3118, 0.4607], ["O", 0.081, 0.7863, 0.7884], ["O", 0.973, 0.035, 0.6979], ["Sm", 0.7747, 0.647, 0.8073], ["Y", 0.103, 0.4573, 0.4039], ["O", 0.1476, 0.3048, 0.7441], ["Sm", 0.3113, 0.9517, 0.3732], ["Sm", 0.4024, 0.0464, 0.6899], ["Sm", 0.5875, 0.9125, 0.2572], ["O", 0.915, 0.7751, 0.299], ["Sm", 0.7929, 0.4208, 0.9999], ["O", 0.2585, 0.2933, 0.0319], ["O", 0.2431, 0.5844, 0.3136], ["O", 0.0036, 0.5347, 0.2403], ["Y", 0.3964, 0.9002, 0.9543], ["O", 0.721, 0.9816, 0.3944], ["O", 0.4956, 0.0031, 0.1016], ["Y", 0.6385, 0.3585, 0.2657], ["O", 0.2257, 0.5527, 0.0518], ["O", 0.6513, 0.5545, 0.9183], ["O", 0.9745, 0.0678, 0.1899], ["Y", 0.8154, 0.1105, 0.3019], ["O", 0.7197, 0.2422, 0.4104], ["O", 0.2811, 0.3976, 0.4928], ["Sm", 0.1081, 0.4225, 0.1129], ["O", 0.8462, 0.8063, 0.6894], ["O", 0.7779, 0.8088, 0.9198], ["Sm", 0.8409, 0.8431, 0.1183], ["O", 0.5293, 0.0141, 0.8534], ["O", 0.1092, 0.5542, 0.7794], ["Y", 0.3488, 0.2319, 0.4376], ["O", 0.8743, 0.5245, 0.682], ["O", 0.463, 0.0682, 0.3492], ["Y", 0.8307, 0.6015, 0.302], ["O", 0.7128, 0.4884, 0.3964]]}, "run_times": ["r²SCAN and HSE06 on the channel's crystal in our DFT code (8 atoms): 8 s on 16 vCPUs (Intel Xeon).", "melt, quench and vibrations of the glass with PET-MAD, 6 runs (95 atoms): 977 to 1,296 s each on 4 vCPUs (AMD EPYC, Intel Xeon).", "r²SCAN relaxation of the glass in our DFT code, 6 runs (95 atoms): 99 to 874 s each on 16 vCPUs (AMD EPYC, Intel Xeon).", "levels of the glass in our DFT code, once with HSE06 and twice with dielectric-dependent PBE0, 6 runs (95 atoms): 330 to 660 s each on 16 vCPUs (Intel Xeon).", "melt and quench of the insulator on the channel with PET-MAD, 10 runs (270 atoms): 1,157 to 1,485 s each on 16 vCPUs (AMD EPYC).", "r²SCAN relaxation of the stack in our DFT code, 10 runs (366 atoms): 312 to 832 s each on 16 vCPUs (Intel Xeon)."]}